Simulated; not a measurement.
{"formula": "HoMnO3", "space_group": "P6_3cm", "property": "the elastic constants, and the bulk, shear and Young's moduli", "method": {"name": "small strains, starting from the crystal as relaxed in LDA", "program": "our DFT code", "run_in": "LDA", "as_run": ["Our DFT code strained the relaxed crystal, in LDA."], "in_general": "The cell is strained slightly along each independent direction, its atoms are relaxed, and the elastic constants are read from the stresses, in the ground state's own method and magnetic order. The moduli are Hill's means for a dense polycrystal at 0 K. They say how a perfect crystal gives at first, and nothing of when it yields or breaks. Our DFT code, VASP or ABINIT gives the forces and stresses, and our own scripts fit the constants to them. Outside our DFT code they also relax the atoms, and they correct VASP's stress for its cutoff.", "caveats": ["Our PAW files hold the 4f electrons of Ho in the core, as those of a trivalent ion, so its 4f moments and levels are left out unless a method treats that shell by name."]}, "notes": ["Our DFT code strained the relaxed crystal, in LDA."], "structure": {"cell": {"a": 5.942, "c": 11.304}, "sites": [["Ho", "2a", 0, 0, 0], ["Ho", "4b", "1/3", "2/3", 0.0509], ["Mn", "6c", 0.3338, 0, 0.2794], ["O", "2a", 0, 0, 0.3013], ["O", "4b", "1/3", "2/3", 0.2599], ["O", "6c", 0.3017, 0, 0.1169], ["O", "6c", 0.3633, 0, 0.4417]], "relaxed_in": "LDA", "starting_structure": "a measured one from the Crystallography Open Database"}, "values": {"bulk_modulus_in_GPa": 185, "shear_modulus_in_GPa": 80, "Young's_modulus_in_GPa": 210}, "notes_on_the_results": {"notes": ["Elastic constants in GPa (atoms relaxed under strains of about 1%, x along a and y in the plane of a and b, averaged over magnetic domains): C₁₁ = 247, C₁₂ = 124, C₁₃ = 148, C₃₃ = 378, C₄₄ = 99.1.", "A polycrystal, by Hill's mean: bulk modulus 185 GPa, shear modulus 79.9 GPa, Young's modulus 210 GPa, Poisson's ratio 0.31."]}, "run_times": {"this_calculation": ["Our DFT code, LDA relaxation in a fixed cell for the elastic constants, 9 runs (30 atoms, 147 k-points, spin-polarised): from 5.9 min (7 steps) to 20 min (11 steps) on 16 vCPUs, summing to 2.0 h."]}}